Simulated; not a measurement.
{"formula": "ZrO2", "space_group": "P4_2/nmc", "property": "doping limits", "method": {"name": "r²SCAN supercells of the charged native defects, at one k-point, corrected for their size, and set against HSE06's band edges, with the energies of some that come near setting a limit from a larger supercell of 144 atoms", "program": "VASP 6.6.1, with our DFT code for the band edges and the permittivity, and pydefect 0.10.1 for the correction", "known_error": "Where two crystals' limits differed by 0.75 eV or more, the one with the lower value had reached the higher measured carrier density in 26 of 26 p-type pairs, mostly against three oxides, and 36 of 47 n-type ones, and in wide gaps the limits can be too hopeful by 0.7 eV or more."}, "notes": ["The limits are from vacancies of Zr and O; interstitial Zr and O; the antisites O on Zr and Zr on O. Net charges are in brackets, with any spin. With its electrons paired, each is taken at its usual charges, or, if it has none, at growing charges of both signs, up to one that is too great for it, and beyond 4 only as far as its ions' full charges lead. Unpaired electrons are tried where one of those states has a level for them. A listed state needn't be the defect's stable one anywhere in the gap, and at a high charge may include carriers that the host traps beside it. The supercell has 60 atoms, and its images lie 9.6 Å apart. There, at one mean-value k-point, away from Γ, VASP relaxed 38 defect structures with PBEsol, and then, with r²SCAN, each defect's best at each charge that it held. A relaxation stops, often at its first step in the second functional, once it is predicted to gain under 4 meV more in the first or 8 meV in the second, and that gain is counted. One that runs out of steps may have up to 50 meV left. The size correction (after Kumagai and Oba) uses a static permittivity of 18 to 75 by axis.", "A limit is the Fermi level at which the first of these native defects costs nothing, and says nothing of whether a dopant dissolves or is shallow.", "Aligned by the mean electrostatic potential, HSE06's valence-band top lies 0.73 eV below r²SCAN's, and its conduction-band bottom 0.39 eV above r²SCAN's, whose gap is 4.59 eV with the supercell's settings. HSE06 can make a gap this wide too narrow, and both limits too hopeful. In our tests the limits were up to 0.7 eV too hopeful in main-group oxides and nitrides, and the gaps fell shortest in salts, while those of titanates and a tantalate were about right. The chemical potentials are bounded by the crystal's competing phases, calculated in our DFT code with r²SCAN at 0 K, and by O₂ at 1000 K and 1 bar, with free energies from CODATA and the NIST-JANAF tables. Any lower form of its own formula is ignored.", "The remaining notes are on the crystal's structure and ground state.", "The gap in r²SCAN is typically 20 to 30% too narrow, by our tests."], "structure": {"origin_choice": 2, "cell": {"a": 3.601, "c": 5.228}, "sites": [["Zr", "2a", 0.75, 0.25, 0.75], ["O", "4d", 0.25, 0.25, 0.0532]], "relaxed_in": "r²SCAN", "starting_structure": "a calculated one from the Materials Project"}, "values": {"host_band_gap_eV": 5.71, "p_type_limit_above_valence_band_eV": 1.96, "n_type_limit_below_conduction_band_eV": null, "growth_for_these_limits": "the best for each doping"}, "ground_state": {"method": "r²SCAN", "program": "our DFT code", "energy_above_hull_meV_per_atom": 27, "magnetic_order": "none"}, "notes_on_the_results": {"notes": ["With r²SCAN, VASP also relaxed the defects that come within 0.2 eV of setting the p-type limit in a larger supercell, of 144 atoms whose images lie 12.7 Å apart, and corrected them likewise. That changed their energies by −0.14 eV for the O vacancy (2+). The results include those changes, while the structures and the other defects' energies are the first cell's. The first cell alone gave a p-type limit of 1.89 eV. In our tests, doubling the cell once more moved such defects' pinning levels by 0.03 eV on average, either way, and by 0.16 at most.", "p-type limit: 1.96 eV, counted from the valence-band top into the gap. With the Fermi level there, the O vacancy (2+) costs nothing. This is in the growth that favours p-type doping most, with chemical potentials, counted from the elements at 0 K, of −8.95 eV for Zr and −1.10 eV for O, in equilibrium with O₂ gas at 1000 K and 1 bar.", "In that growth, with the Fermi level at the valence-band top, the formation energies, in the order in which the donors would pin it, are −3.92 eV for the O vacancy (2+), −7.52 eV for Zr on O (6+), −3.86 eV for Zr on O (5+, spin 1/2), −2.91 eV for interstitial Zr (4+), −0.02 eV for Zr on O (4+, spin 1), 0.37 eV for interstitial Zr (3+, spin 1/2), 3.93 eV for Zr on O (3+, spin 1/2), 5.92 eV for O on Zr (2+, spin 1), 7.99 eV for Zr on O (2+), 6.71 eV for O on Zr (+, spin 1/2) and 12.47 eV for Zr on O (+, spin 1/2). Around the O vacancy (2+), its 4 nearest Zr (at first 2.07 to 2.40 Å away) move about 0.2 Å outwards.", "n-type limit: not settled, since the whole cell rearranged around O on Zr (6−), which might pin first. The structures that did settle put it at 0.25 eV or more, counted from the conduction-band bottom into the gap. With the Fermi level at that value, the Zr vacancy (4−) costs nothing. This is with chemical potentials, counted from the elements at 0 K, of −0.47 eV for Zr and −5.34 eV for O, in equilibrium with solid ZrO (structure by analogy). The limit depends on how stable solid ZrO really is, for which only a predicted structure was used.", "In that growth, with the Fermi level at the conduction-band bottom, the formation energies, in the order in which the acceptors would pin it, are −1.00 eV for the Zr vacancy (4−), 0.54 eV for interstitial O (2−), 4.37 eV for the Zr vacancy (3−, spin 1/2), 5.86 eV for O on Zr (4−), 9.08 eV for O on Zr (3−, spin 1/2), 4.71 eV for interstitial O (−, spin 1/2), 12.48 eV for O on Zr (2−) and 16.26 eV for O on Zr (−, spin 1/2). For interstitial O (3−) and a lower form of O on Zr (4−) there is only a rough estimate from PBEsol, by which each would pin the Fermi level later. Around the Zr vacancy (4−), its 8 nearest O (at first 2.07 to 2.40 Å away) move about 0.2 Å outwards.", "O on Zr (4+) and O on Zr (3+) are left out, since each doesn't hold that charge here, and takes electrons from the valence band or from distant atoms. Zr on O (2−) is left out, since it doesn't hold that charge here, and gives electrons to the conduction band or to distant atoms. Whether a defect holds a charge was tested only in PBEsol or r²SCAN, so a state that is left out might be held with the Fermi level between r²SCAN's band edge and HSE06's. A hole or an electron in a wide orbital that is made of a band's own states is taken to move with that band's edge from r²SCAN to HSE06. The formation energies above include that change, which is 0.73 eV for the Zr vacancy (3−, spin 1/2).", "The remaining notes are on the crystal's structure and ground state.", "The crystal lies 27 meV per atom above another structure of this formula, a measured one (COD 2300296) in space group P2_1/c."]}, "run_times": {"this_property": ["Our DFT code, r²SCAN single point (6 atoms, 150 k-points): 6 s on 4 vCPUs (Intel Xeon).", "Our DFT code, HSE06 single point with band energies (6 atoms, 72 k-points, bands at 4 k-points): 11 s on 16 vCPUs (AMD EPYC).", "Our DFT code, r²SCAN single point with band energies (6 atoms, 256 k-points, bands at 4 k-points): 9 s on 4 vCPUs (Intel Xeon).", "Our DFT code, r²SCAN DFPT Γ-point phonons, permittivity and Born charges with their ground state (6 atoms, 150 k-points, further k-points of its own for the field's response): 19 s on 4 vCPUs (AMD EPYC).", "pydefect, finite-size charge corrections, 62 runs: 2 to 3 s each on 4 vCPUs, summing to 2.4 min.", "Its runs, timed or not, include those on the perfect crystal, and any on an element, but not those behind its hull of competing phases."]}}